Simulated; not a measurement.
{"step": "SiH3CH3* → CH3* + SiH3*", "covered_by": "CH3*, 8 in the cell, or 6.8 a nm²", "face": "CoSi(100)", "about": "Part of a network of reactions for the thermal atomic layer deposition of CoSi on itself. The slab was cut from the crystal at rev-vdW-DF2's lattice (a = 4.419 Å), and is 7.5 Å thick, with its lowest 50% of atoms held and Co and Si outermost. In rev-vdW-DF2 it had the lowest surface energy, by only 1 to 3%, of 29 endings of 6 low-index faces that aren't polar, each in its smallest cell, at chemical potentials midway between those of the film's equilibria with its two neighbouring solids. In rev-vdW-DF2's tests of this slab with Cl, CO and an adatom, a finer k-mesh than the energies' moved an energy of adsorption by up to 0.008 eV (0.5%), a wider cell (where the site was the same) by 0.005 eV (0.3%), and more held layers by 0.01 eV (0.7%), where the percentages are of those energies' mean size. The clean slab has no moment in rev-vdW-DF2, but r²SCAN+rVV10 has a magnetic state that is 20 meV an atom lower, which isn't used.", "method": "Plane-wave PAW DFT in our DFT code. rev-vdW-DF2 made the structures and vibrations, from starts that learned potentials proposed, and r²SCAN+rVV10, optB88-vdW and RPBE are single points on those structures. optB88-vdW is close kin to rev-vdW-DF2, so their agreement shows little. RPBE has no dispersion, so it binds large fragments too weakly, to the slab and to each other. A star marks what is adsorbed. Energies are electronic, with no zero-point energy unless they say so. PET-MAD ran with D3 dispersion. The slab is Co48Si48, with its lowest 48 atoms held, in a cell of 1.17 nm² by 25 Å, with a dipole correction. Its k-mesh is 2×2 shifted for structures and 3×3 for energies, which are extrapolated from a Gaussian smearing of 0.2 eV. Each energy had a search for lower electronic states. rev-vdW-DF2's also tested for a magnet, and the other methods have spin only where it found one. In a bond or a structure the slab's atoms are marked (s) and the layer's (l), and z is from the slab's highest atom under the layer alone. Atoms count as bonded within 1.22 times the sum of their covalent radii plus 0.1 Å, and hollows of different stacking aren't told apart. Wavenumbers are with the slab held still, so by the reduced mass the stretch of a bond to one of its atoms is too low, by up to about half where that atom is much the lighter. The layer is held still too, so the stretch of a heavy atom's bond to one of its light atoms can be several times too low. The layer's copies are spectators, and whatever the equation names is added to them. Every structure has that same count, which stay whole on the slab but are arranged anew, and its energy is taken against the layer alone, as its own search arranged it, which needn't be the lowest way. What is added can squeeze the spectators into the rest of a small cell, which can cost more than on a wide face at this coverage. Only a metal atom that is added, bare or in a complex, may bond to spectators, and not if one of its ligands is their like. Any other bond to one counts as another species, and so as another step. Whether such a layer would form, or last at a process's temperature, isn't tested here. Each reactant and product is at its lowest found, in a cell of its own with the whole layer. But SiH3CH3* was sought by landing the free molecule, so a lower form may lie behind a barrier. A path may pass through such a form, and the values still count from the given one.", "the_layer_alone_in_rev-vdW-DF2": {"copies_by_their_bonds": {"C to 1 Co and 1 Si; H to 1 Co": 4, "C to 1 Co": 2, "C to 1 Si": 2}}, "search": "The learned potential PET-MAD began 18 scans and 40 guesses with the bonds half made, tried tops in 112 further arrangements of the spectators, and refined the lowest. A further search put DFT's top on the clean face among the spectators. DFT tried only the lowest few paths, and a lower one may exist. Moves between sites, of the spectators too, are taken to be faster than the step.", "known_errors": ["Against 15 barriers of small molecules on Ru, Rh, Ir and NiAl, derived from measurements (three are those of functionals that match molecular beams, one of them RPBE), the mean absolute error was 0.41 eV (46% of the mean size) in rev-vdW-DF2, 0.50 (55%) in r²SCAN+rVV10, 0.35 (39%) in optB88-vdW and 0.16 (18%) in RPBE. On average rev-vdW-DF2 put the 7 from the gas 0.56 eV (77%) too low, the 5 splittings on the surface 0.29 eV (31%) too low and the 3 recombinations 0.28 eV (22%) too high. In rev-vdW-DF2, 29 differences between them of over 0.2 eV (0.87 on average) were 58% off, and 86% had the right sign. So rev-vdW-DF2 missed our pass mark (0.2 eV and 25%, with differences under 50% off and 85% right in sign). RPBE met it. Trends between faces are barely tested. No measured case had a halogen, a precursor or a large ligand, or was on Mo or a silicide.", "That check is of clean faces. Among spectators only two values were checked, water's binding among O on Ru and CO's barrier to burning among O on Rh (with 0.44 of a layer, against the measured 0.5), and the mean absolute error was 0.18 eV (20% of the mean size) in rev-vdW-DF2, 0.33 (37%) in r²SCAN+rVV10, 0.18 (21%) in optB88-vdW and 0.27 (30%) in RPBE. These are too few for a pass.", "A lower arrangement may exist. A fragment that is no step's reactant has seldom had such a start.", "Of 161 random states and tops on covered faces, a search twice as long from another seed found one lower by over 0.1 eV for 29 (18%), by 1.12 eV at most, and only a higher one for 25. It found one for 1 of the 2 that had none.", "In 14 random cases with no spin in the narrower cells, VASP's r²SCAN+rVV10 gave the saddles' heights over their two ends within 0.008 eV of this program's on average (1.0% of their mean size), and 0.04 eV at worst."], "outcome": "The top is a saddle that was converged on DFT's forces, with a negative curvature along its mode. DFT relaxations from its two sides gave the structures before and after it. Those could stop at 0.05 eV/Å, so either may be a shelf and no true minimum.", "top_above_the_reactants_eV": {"covered": {"rev-vdW-DF2": 1.38, "r²SCAN+rVV10": 1.51, "optB88-vdW": 1.41, "RPBE": 1.67, "range": "0.29 eV, 19% of their mean size (0.13 eV without RPBE)"}, "clean": {"rev-vdW-DF2": 0.88, "r²SCAN+rVV10": 1.0, "optB88-vdW": 0.85, "RPBE": 1.07}}, "top_above_the_free_molecule_eV": {"covered": {"rev-vdW-DF2": 0.94, "r²SCAN+rVV10": 0.93, "optB88-vdW": 0.96, "RPBE": 2.34, "range": "1.41 eV, 109% of their mean size (0.03 eV without RPBE)", "signs": "agree"}, "clean": {"rev-vdW-DF2": -0.34, "r²SCAN+rVV10": -0.47, "optB88-vdW": -0.26, "RPBE": 0.55}}, "top_above_the_products_eV": {"covered": {"rev-vdW-DF2": 0.88, "r²SCAN+rVV10": 0.91, "optB88-vdW": 0.85, "RPBE": 0.93, "range": "0.08 eV, 9% of their mean size (0.06 eV without RPBE)"}, "clean": {"rev-vdW-DF2": 0.95, "r²SCAN+rVV10": 1.16, "optB88-vdW": 0.83, "RPBE": 0.94}}, "reaction_energy_eV": {"covered": {"rev-vdW-DF2": 0.5, "r²SCAN+rVV10": 0.6, "optB88-vdW": 0.56, "RPBE": 0.74, "range": "0.24 eV, 40% of their mean size (0.10 eV without RPBE)", "signs": "agree"}, "clean": {"rev-vdW-DF2": -0.07, "r²SCAN+rVV10": -0.16, "optB88-vdW": 0.02, "RPBE": 0.13}}, "rise_of_the_top_from_the_clean_face_eV": {"rev-vdW-DF2": 1.27, "r²SCAN+rVV10": 1.41, "optB88-vdW": 1.22, "RPBE": 1.79, "range": "0.57 eV, 40% of their mean size (0.19 eV without RPBE)", "signs": "agree"}, "rates": {"about": "By transition-state theory, at kT/h over the highest in free energy of the top and the two sides, with no tunnelling, diffusion or count of equivalent paths. Where two fragments meet, a constant is per site, and is to be multiplied by both coverages. The adsorbate's atoms vibrate harmonically on a rigid slab, with imaginary modes and those under 50 cm⁻¹ raised to that, which understates the entropy of what is loosely bound. They leave out the layer's own vibrations and the entropy of its arrangements.", "°C": [200, 300, 400], "forward": {"rev-vdW-DF2_zero_point_change_to_the_top_eV": -0.01, "rev-vdW-DF2_prefactor_over_the_top_at_300_°C_per_s": "2.9e+12", "log10_rate_constant_per_s": {"rev-vdW-DF2": [-2.1, 0.4, 2.2], "r²SCAN+rVV10": [-3.6, -0.7, 1.3], "optB88-vdW": [-2.4, 0.2, 2.0], "RPBE": [-5.2, -2.1, 0.1], "range": [3.1, 2.5, 2.1], "range_without_RPBE": [1.5, 1.1, 0.9]}}, "backward": {"rev-vdW-DF2_zero_point_change_to_the_top_eV": 0.0, "rev-vdW-DF2_prefactor_over_the_top_at_300_°C_per_s": "8.6e+12", "log10_rate_constant_per_s": {"rev-vdW-DF2": [3.5, 5.2, 6.4], "r²SCAN+rVV10": [3.2, 4.9, 6.1], "optB88-vdW": [3.9, 5.5, 6.6], "RPBE": [3.0, 4.8, 6.0], "range": [0.9, 0.7, 0.6], "range_without_RPBE": [0.7, 0.6, 0.5]}}, "from_the_gas": {"about": "Of an ideal gas that is trapped at every collision, and then either leaves or takes this step, on 15 sites a nm². It assumes a free way to where the path begins, which may be a ready hole in the layer, so the real chance may be orders of magnitude lower.", "collisions_per_site_and_s_at_10_Pa": [12000.0, 11000.0, 10000.0], "log10_chance_per_collision_if_the_way_in_is_free": {"rev-vdW-DF2": [-15.4, -13.5, -12.2], "r²SCAN+rVV10": [-15.4, -13.5, -12.1], "optB88-vdW": [-15.7, -13.7, -12.3], "RPBE": [-30.3, -25.8, -22.7], "range": [14.9, 12.3, 10.6], "range_without_RPBE": [0.3, 0.2, 0.2]}}}, "in_rev-vdW-DF2": {"apart": {"SiH3CH3*": "Si to 1 Co and 1 Si; H to 1 Co; H to 1 Si", "CH3*": "C to 1 Co and 1 Si; H to 1 Co", "SiH3*": "Si to 2 Co and 3 Si; H to 1 Co"}, "along_the_path": {"before": {"eV_against_the_top_on_the_structures_mesh": -1.35, "parting_C1–Si5_Å": 1.89, "bonded": "Si to 1 Co; H to 1 Co"}, "top": {"eV_against_the_top_on_the_structures_mesh": 0.0, "parting_C1–Si5_Å": 2.72, "bonded": "C to 1 Si; Si to 1 Co and 1 Si; H to 1 Co"}, "after": {"eV_against_the_top_on_the_structures_mesh": -0.79, "parting_C1–Si5_Å": 3.15, "bonded": "C to 1 Si; Si to 2 Co and 2 Si; H to 1 Co"}}, "at_the_top": {"bonds_to_the_slab_Å": {"C1–Si(s)": [1.99], "Si5–Co(s)": [2.14], "Si5–Si(s)": [2.62], "H6–Co(s)": [1.55]}, "own_bonds_Å": {"C1–H2": 1.1, "C1–H3": 1.1, "C1–H4": 1.09, "Si5–H6": 1.69, "Si5–H7": 1.49, "Si5–H8": 1.49}, "bader_charge_e": -0.35, "bader_charges_e": {"C1": -0.64, "H2": 0.0, "H3": 0.01, "H4": 0.03, "Si5": 1.92, "H6": -0.4, "H7": -0.64, "H8": -0.64}, "work_function_eV": {"the_layer_alone": 4.32, "with_it": 4.37}, "wavenumbers_cm-1": "92i 135 170 266 331 354 424 442 505 557 685 717 764 955 1015 1199 1376 1410 1767 2132 2154 2938 3015 3065", "to_the_nearest_spectators_Å": ["H4–H(l) 1.85", "H4–H(l) 2.13", "H8–H(l) 2.29"], "structure_Å": "C1 0.00 0.00 1.83; H2 0.42 -1.00 1.98; H3 0.19 0.62 2.72; H4 -1.09 -0.11 1.75; Si5 2.63 0.64 1.65; H6 3.84 -0.32 0.96; H7 2.41 -0.09 2.93; H8 3.06 2.01 2.07; Si(s) 0.55 0.69 0.06; Co(s) 2.92 -0.20 -0.29; H(l) -2.25 1.33 1.60; H(l) -2.30 -1.77 2.33; H(l) 5.26 2.63 2.24"}}, "notes": ["On the clean face, the C–Si distance is already 2.66 Å in the minimum before the saddle, which is past what counts as a bond.", "In RPBE the reactant lies above the free molecule at this structure, so barriers and rates from that state mean little there."], "doubts": ["Some of these results are doubtful; see the notes after them."], "notes_on_the_results": {"doubts": ["On PET-MAD 10 of 40 starts of SiH3CH3* on the clean face broke up, so it may split as it lands. Its state is only the lowest that stayed whole."]}, "run_times": ["a search for a fragment's layers with the learned potential PET-MAD (168 atoms): 8,293 s on 16 vCPUs (AMD EPYC).", "anneals by molecular dynamics, and relaxations with a learned potential, and not DFT (128 atoms): 125 s on one shared H100.", "relaxations with a learned potential, and not DFT (128 atoms): 2 s on one shared H100.", "rev-vdW-DF2 relaxation of a slab in our DFT code, 5 runs (128 atoms): 115 to 424 s each on 16 vCPUs (AMD EPYC, Intel Xeon).", "rev-vdW-DF2 single point on a slab in our DFT code, with a search for lower electronic states, 3 runs (128 to 136 atoms): 27 to 776 s each on 16 vCPUs (AMD EPYC, Intel Xeon).", "a search for a fragment's poses with the learned potential PET-MAD (104 atoms): 585 s on 16 vCPUs (AMD EPYC).", "a search for a step's saddles with the learned potential PET-MAD, 3 runs (104 to 136 atoms): 2,373 to 3,338 s each on 16 vCPUs (AMD EPYC, Intel Xeon).", "a search for a fragment's poses among spectators with the learned potential PET-MAD (136 atoms): 1,448 s on 16 vCPUs (AMD EPYC).", "rev-vdW-DF2 search for a saddle and its ends in our DFT code, with the learned potential PET-MAD choosing the steps (136 atoms): 1,987 s on 16 vCPUs (Intel Xeon).", "r²SCAN+rVV10 single point on a slab in our DFT code, with a search for lower electronic states, 2 runs (128 to 136 atoms): 173 to 182 s each on 16 vCPUs (AMD EPYC).", "optB88-vdW single point on a slab in our DFT code, with a search for lower electronic states, 2 runs (128 to 136 atoms): 59 to 164 s each on 16 vCPUs (AMD EPYC, Intel Xeon).", "RPBE single point on a slab in our DFT code, with a search for lower electronic states, 2 runs (128 to 136 atoms): 63 to 68 s each on 16 vCPUs (AMD EPYC).", "rev-vdW-DF2 force constants of an adsorbate by finite differences in our DFT code, 2 runs (136 atoms): 484 to 649 s each on 16 vCPUs (AMD EPYC, Intel Xeon)."]}